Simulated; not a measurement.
{"formula": "C20H10Cl2N2O2", "space_group": "P-1", "property": "relaxed structure and formation energy", "method": {"name": "r²SCAN+rVV10", "program": "dft", "known_error": "On molecular and organic crystals with hydrogen in our tests, none with a Hubbard U, it put 14 formation energies 0.1 eV per atom below their measured enthalpies, and made volumes 5% too small, on average. Its competing phases and elements may have used any of our builds. Put on one zero, their energies agreed within 0.13 meV per atom in nine of ten, but about one magnetic run in fifty ended in another state."}, "notes": ["The hull is built from a list of measured and predicted phases of these elements, in the same method. Most of those were relaxed by a learned potential and then loosely by DFT, which in a few left the potential's cell as it was.", "The formation energy leaves out zero-point energy, which matters with so much hydrogen, and in our tests those of compounds rich in N–H bonds lay 0.06 to 0.19 eV per atom below their measured enthalpies.", "The cohesive energy is relative to free atoms, and not to free molecules.", "An organic compound can lie far above the hull and still keep, since its bonds change only over high barriers.", "The groups are judged by their atoms' distances, and leave out bonds to metals.", "A label such as C1 counts that element's sites, in the structure's order.", "The formation energy is relative to graphite, H₂ molecules, O₂ molecules, N₂ molecules and Cl₂ molecules.", "Our list of phases has no other structure of this formula, so none was compared."], "caution": "Some of these results are doubtful; see the notes after them.", "structure": {"cell": {"a": 3.719, "b": 6.311, "c": 15.644, "alpha": 94.48, "beta": 90.81, "gamma": 99.06}, "sites": [["C", "2i", 0.0322, 0.3788, 0.0703], ["C", "2i", 0.0686, 0.2527, 0.1435], ["C", "2i", 0.1576, 0.7167, 0.0036], ["C", "2i", 0.1942, 0.599, 0.0738], ["C", "2i", 0.302, 0.4205, 0.643], ["C", "2i", 0.2882, 0.3639, 0.2157], ["C", "2i", 0.3608, 0.31, 0.7128], ["C", "2i", 0.3536, 0.2533, 0.2873], ["C", "2i", 0.4432, 0.6407, 0.644], ["C", "2i", 0.4379, 0.5839, 0.215], ["H", "2i", 0.146, 0.3399, 0.5876], ["H", "2i", 0.2519, 0.1405, 0.7137], ["H", "2i", 0.2426, 0.0841, 0.2865], ["H", "2i", 0.2725, 0.8857, 0.0061], ["H", "2i", 0.5214, 0.8471, 0.1444], ["O", "2i", 0.0781, 0.9388, 0.8564], ["N", "2i", 0.3853, 0.6936, 0.1458], ["Cl", "2i", 0.3554, 0.7811, 0.5569]], "relaxed_in": "r²SCAN+rVV10", "before_relaxation": {"source": "a measured one from the Crystallography Open Database", "space_group": "P-1", "cell": {"a": 3.772, "b": 6.479, "c": 15.774, "alpha": 93.74, "beta": 92.19, "gamma": 100.92}, "sites": [["C", "2i", 0.0467, 0.3727, 0.0679], ["C", "2i", 0.0978, 0.2431, 0.1385], ["C", "2i", 0.1482, 0.7125, 0.007], ["C", "2i", 0.198, 0.5916, 0.0746], ["C", "2i", 0.2953, 0.4413, 0.6444], ["C", "2i", 0.3046, 0.3526, 0.2121], ["C", "2i", 0.3529, 0.3268, 0.7124], ["C", "2i", 0.3653, 0.2393, 0.2818], ["C", "2i", 0.437, 0.6584, 0.6478], ["C", "2i", 0.4455, 0.5715, 0.2147], ["H", "2i", 0.1407, 0.3664, 0.5876], ["H", "2i", 0.2465, 0.1575, 0.7108], ["H", "2i", 0.2561, 0.0699, 0.2782], ["H", "2i", 0.2659, 0.8776, 0.0128], ["H", "2i", 0.4921, 0.8444, 0.1504], ["O", "2i", 0.0243, 0.9519, 0.8641], ["N", "2i", 0.39, 0.6836, 0.147], ["Cl", "2i", 0.3606, 0.7963, 0.5616]]}}, "values": {"formation_energy_eV_per_atom": -0.134, "energy_above_hull_meV_per_atom": 247, "cohesive_energy_eV_per_atom": 5.56, "band_gap_eV": 1.41, "gap_is_direct": false, "least_direct_gap_eV": 1.47, "density_g_per_cm3": 1.75, "volume_Å3_per_atom": 10.04, "magnetic_order": "none", "covalent_groups_of_non_metals_per_formula_unit": {"C20H10Cl2N2O2": 1}, "dimensions_of_bonding": 0, "is_polar": false, "nearest_neighbours_Å": {"H–N": 1.02, "C–H": 1.08, "C–O": 1.25, "C–N": 1.36, "C–C": 1.37, "C–Cl": 1.74}, "neighbours": {"C1 and C6": "3 C at 1.39 to 1.46 Å", "C2": "1 O at 1.25 Å and 2 C at 1.45 and 1.46 Å", "C3, C5, C7 and C8": "1 H at 1.08 Å and 2 C at 1.37 to 1.41 Å (C–C–C 120 to 121°)", "C4 and C10": "1 N at 1.36 to 1.37 Å and 2 C at 1.39 to 1.42 Å", "C9": "2 C at 1.37 and 1.41 Å (121° apart) and 1 Cl at 1.74 Å", "H1, H2, H3 and H4": "1 C at 1.08 Å", "H5": "1 N at 1.02 Å, facing 1 O at 1.85 Å (N–H···O 157°)", "O": "1 C at 1.25 Å", "N": "1 H at 1.02 Å and 2 C at 1.36 and 1.37 Å (C–N–C 123°)", "Cl": "1 C at 1.74 Å"}, "lowest_mixture_of_other_formulas": [{"formula": "C", "share_of_atoms": 0.542}, {"formula": "NH4Cl", "space_group": "P-43m", "share_of_atoms": 0.333, "formation_energy_eV_per_atom": -0.706, "structure_is_from": "the Materials Project"}, {"formula": "H2O", "space_group": "R-3", "share_of_atoms": 0.083, "formation_energy_eV_per_atom": -1.067, "structure_is_from": "the Materials Project"}, {"formula": "CO2", "space_group": "Pa-3", "share_of_atoms": 0.042, "formation_energy_eV_per_atom": -1.384, "structure_is_from": "the Materials Project"}], "energy_above_that_mixture_meV_per_atom": 247}, "measured": ["Measured at 300 K: a = 3.772 Å, b = 6.479 Å, c = 15.774 Å, α = 93.74°, β = 92.19° and γ = 100.92° (Habermehl et al., Acta Crystallographica B, 2022; COD 2108945). The relaxed volume is 4.2% smaller. In the measured cell, the relaxed fractional coordinates put every atom within 0.27 Å of its measured place.", "Measured: volume 10.48 Å³/atom (300 K, diffraction).", "Measured: volume 10.18 Å³/atom (93 K, diffraction)."], "notes_on_the_results": {"notes": ["DFT reaches this structure both by itself and after a learned potential has taken the relaxation's first steps. No distortion of lower symmetry was looked for, except any that an order of spins or orbitals brings, so the crystal may be unstable against one.", "The strongest bonds, judged by their lengths, form separate C₂₀H₁₀O₂N₂Cl₂ groups, and the shortest contact between those is H–O at 1.85 Å. Between atoms other than H it is O–N at 2.81 Å.", "No moments survive from a start with parallel spins.", "The band gap is indirect, from the zone-boundary point k = (0.5, 0, 0) to the zone-boundary point k = (0, 0.5, 0). The least direct gap lies at the zone-boundary point k = (0, 0.5, 0). Here k is in the reciprocal axes of the conventional cell.", "In our tests on crystals of molecules, so narrow a gap in r²SCAN+rVV10 was typically 25 to 40% narrower than HSE06's, which may itself be too narrow."]}, "run_times": {"relaxation_and_ground_state": ["The learned potential PET-MAD, first guess at the structure, which DFT may not use (36 atoms): 24 s on 4 vCPUs (AMD EPYC).", "r²SCAN+rVV10 single point, 2 runs (36 atoms, spin-polarised): 13 s (24 k-points) and 13 s (30 k-points) on 16 vCPUs (Intel Xeon).", "r²SCAN+rVV10 relaxation, 5 runs (36 atoms): from 9 s (18 k-points, 6 steps) to 28 s (120 k-points, 2 steps) on 16 vCPUs, summing to 81 s.", "r²SCAN+rVV10 single point with band energies, 2 runs (36 atoms, 30 k-points): 8 s (bands at 21 k-points) and 18 s (bands at 85 k-points) on 16 vCPUs (Intel Xeon).", "Together these used 37 vCPU-minutes."]}}